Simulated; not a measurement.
{"formula": "BaBiO2I", "space_group": "Cmcm", "property": "band gap under pressure", "method": {"name": "r²SCAN, from cells of slightly less and more volume with the shape and atoms relaxed, at 0 K", "program": "dft", "known_error": "In our tests of r²SCAN on nine mostly stiff crystals without moments, the gap's dE/d ln V was on average 1.0 eV from the measured one and its dE/dP 7 meV per GPa, though a soft crystal's error per GPa can be many times that."}, "notes": ["The slopes leave out spin–orbit coupling, which can change them.", "The remaining notes are on the crystal's structure and ground state.", "With spin–orbit coupling a gap in r²SCAN is usually too narrow, so it needn't be nearer the real one than the gap without."], "structure": {"cell": {"a": 6.11, "b": 14.274, "c": 5.864}, "sites": [["Ba", "4c", 0, 0.1009, 0.25], ["Bi", "4c", 0, 0.432, 0.25], ["O", "8e", 0.2785, 0, 0], ["I", "4c", 0, 0.7527, 0.25]], "relaxed_in": "r²SCAN", "starting_structure": "a measured one from the Crystallography Open Database"}, "values": {"gap_slope_with_pressure_meV_per_GPa": -37.5, "gap_slope_with_log_volume_eV": 1.24, "least_direct_gap_slope_with_log_volume_eV": -1.58, "hydrostatic_bulk_modulus_GPa": 32.9}, "ground_state": {"method": "r²SCAN", "program": "dft", "energy_above_hull_meV_per_atom": 0, "band_gap_eV": 3.43, "band_gap_with_spin_orbit_eV": 3.13, "magnetic_order": "none"}, "notes_on_the_results": {"notes": ["With 2% less and more volume (steps of 0.02 in ln V), and the shape and atoms relaxed, the pressure changes by +0.69 and −0.63 GPa, which is a bulk modulus of 32.9 GPa. Each 1% of volume changes a by 0.18%, b by 0.71% and c by 0.11%.", "The r²SCAN gap changes by −24 meV when squeezed and by +26 meV when stretched, so dE/d ln V is 1.24 eV and dE/dP is −37.5 meV per GPa.", "The least direct gap changes by +32 meV when squeezed and by −31 meV when stretched, so its dE/d ln V is −1.58 eV and its dE/dP is 47.8 meV per GPa.", "The remaining notes are on the crystal's structure and ground state.", "Without spin–orbit coupling, a wide gap in r²SCAN of an oxide of Bi is typically within about 10% of the measured edge of absorption."]}, "run_times": {"this_property": ["r²SCAN relaxation in a fixed cell, 6 runs (10 atoms, 160 k-points): from 9 s (2 steps) to 18 s (5 steps) on 16 vCPUs (AMD EPYC), summing to 76 s.", "r²SCAN single point with band energies, 3 runs (10 atoms, 36 k-points, bands at 49 k-points): 15 to 18 s each on 4 vCPUs (AMD EPYC), summing to 51 s.", "Together these used 24 vCPU-minutes."]}}